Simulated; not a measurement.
{"formula": "Ti4AsN2", "space_group": "Cmcm", "property": "Bader charges", "method": {"name": "r²SCAN, with Bader's analysis of the density", "program": "our DFT code", "known_error": "In our tests on over 100 crystals, our DFT code's and VASP's mean charges of an element differed by 0.01 e in the median, and by about 0.3 e at most, in perchlorates, where our DFT code's match a calculation with all the electrons."}, "notes": ["Sites are numbered by element in the order of the structure's list, and are given only where an element's atoms differ by 0.05 e or more.", "A Bader charge is not an oxidation state: in a salt it's usually smaller, and in an alloy it also counts how the atoms share the space.", "Our own script averages the atoms' charges, and gives any maximum of the density on a bond between two like atoms of a non-metal or metalloid to those atoms.", "Electrons between the atoms, as in an electride, count as an atom's unless the density has a maximum there."], "values": {"mean_charges_e": {"Ti": 1.39, "As": -1.73, "N": -1.91}, "charges_of_unlike_sites_e": {"Ti1": 1.55, "Ti2": 1.21, "Ti3": 1.39}, "mean_basin_volumes_Å3": {"Ti": 9.9, "As": 22.5, "N": 12.0}}, "structure": {"cell": {"a": 3.24, "b": 10.078, "c": 10.535}, "sites": [["Ti", "4a", 0, 0, 0], ["Ti", "4c", 0, 0.4192, 0.25], ["Ti", "8f", 0, 0.2593, 0.6043], ["As", "4c", 0, 0.1104, 0.25], ["N", "8f", 0, 0.3655, 0.0622]], "relaxed_in": "r²SCAN", "starting_structure": "a calculated one from the Alexandria database"}, "ground_state": {"method": "r²SCAN", "program": "our DFT code", "energy_above_hull_meV_per_atom": 61, "magnetic_order": "none"}, "run_times": {"this_property": ["Our DFT code, r²SCAN single point with Bader charges (14 atoms, 576 k-points): 14 s on 16 vCPUs (AMD EPYC)."]}}